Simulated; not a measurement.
{"formula": "Ca5Sb3", "space_group": "P6_3/mcm", "property": "phonon spectrum", "method": {"name": "harmonic phonons by finite displacements in r²SCAN+rVV10", "program": "The DFT code for the forces and phonopy 4.13 for the interpolation, with our own scripts for the force constants and sums", "known_error": "In our tests on crystals that r²SCAN makes magnetic metals, the highest optical frequency at Γ, without any longitudinal shift, was typically 4% from the measured one and at worst 19% (12 crystals), but it gave a stable ferromagnet (hcp Co) a large imaginary mode in two programs."}, "notes": ["The force constants are from frozen waves at 4 distinct wavevectors, on a superlattice that is at least 13 Å across.", "The electrons are smeared by 0.15 eV, which weakens any anomaly that comes from the Fermi surface.", "The sums over the modes are given whether or not the crystal survives to each temperature, and leave out anharmonicity, thermal expansion, the electrons' part and the spins' part.", "The k-points can move a metal's low modes far: in our tests a denser mesh raised one by half in one metal, and made a large imaginary one real in another.", "The spectrum is that of this magnetic state, and weak moments that the real metal lacks could hide an instability.", "An instability that the Fermi surface causes between the calculated wavevectors could be missed, as could a weak one to a uniform strain.", "The Debye temperature is that of a Debye spectrum with the same mean frequency, and can lie far from the usual one, which rests on the sound waves.", "The dispersion's lines are in the reciprocal axes of the conventional cell, and run from Γ up to the wave that doubles the primitive cell. A point with * is interpolated, which is least sure for the lowest branches, and can make a real mode imaginary.", "The values leave out spin–orbit coupling.", "The remaining notes are on the crystal's structure and ground state.", "A real form can lie above another if it is made at high pressure or temperature. DFT can also misrank two forms, as r²SCAN puts rutile above anatase, and hcp Co above bcc."], "caution": "Some of these results are doubtful; see the notes after them.", "values": {"has_imaginary_modes": false, "highest_frequency_cm-1": 249, "optical_frequencies_at_gamma_cm-1": [49, 49, 56, 63, 63, 86, 86, 88, 88, 92, 93, 99, 100, 100, 111, 111, 116, 116, 116, 121, 121, 127, 127, 136, 146, 146, 147, 149, 149, 151, 151, 166, 166, 168, 178, 178, 182, 200, 213, 225, 225, 237, 237, 237, 249], "frequencies_at_zone_boundary_cm-1": {"M": [43, 43, 57, 58, 63, 65, 66, 67, 72, 82, 84, 88, 90, 91, 100, 101, 101, 102, 102, 108, 111, 115, 116, 124, 133, 134, 138, 140, 140, 144, 144, 146, 154, 156, 158, 160, 163, 175, 190, 197, 211, 216, 217, 225, 230, 240, 246, 248], "A": [56, 56, 56, 56, 71, 71, 73, 73, 73, 73, 86, 86, 86, 86, 100, 100, 107, 107, 110, 110, 112, 112, 112, 112, 130, 130, 130, 130, 158, 158, 158, 158, 168, 168, 171, 171, 171, 171, 180, 180, 210, 210, 219, 219, 233, 233, 233, 233], "L": [60, 60, 60, 60, 63, 63, 83, 83, 86, 86, 88, 88, 88, 88, 92, 92, 96, 96, 108, 108, 108, 108, 122, 122, 135, 135, 138, 138, 149, 149, 150, 150, 160, 160, 174, 174, 181, 181, 191, 191, 197, 197, 215, 215, 235, 235, 236, 236]}, "dispersion_cm-1": {"(ζ, 0, 0)": {"ζ = 0": [0, 0, 0, 49, 49, 56, 63, 63, 86, 86, 88, 88, 92, 93, 99, 100, 100, 111, 111, 116, 116, 116, 121, 121, 127, 127, 136, 146, 146, 147, 149, 149, 151, 151, 166, 166, 168, 178, 178, 182, 200, 213, 225, 225, 237, 237, 237, 249], "ζ = 1/4*": [25, 33, 49, 53, 56, 59, 61, 64, 81, 82, 84, 88, 90, 96, 97, 100, 102, 104, 108, 113, 116, 116, 116, 124, 126, 128, 138, 142, 145, 146, 151, 152, 152, 153, 160, 160, 164, 178, 185, 189, 204, 215, 222, 229, 231, 238, 241, 249], "ζ = 1/2": [43, 43, 57, 58, 63, 65, 66, 67, 72, 82, 84, 88, 90, 91, 100, 101, 101, 102, 102, 108, 111, 115, 116, 124, 133, 134, 138, 140, 140, 144, 144, 146, 154, 156, 158, 160, 163, 175, 190, 197, 211, 216, 217, 225, 230, 240, 246, 248]}, "(ζ, ζ, 0)": {"ζ = 0": [0, 0, 0, 49, 49, 56, 63, 63, 86, 86, 88, 88, 92, 93, 99, 100, 100, 111, 111, 116, 116, 116, 121, 121, 127, 127, 136, 146, 146, 147, 149, 149, 151, 151, 166, 166, 168, 178, 178, 182, 200, 213, 225, 225, 237, 237, 237, 249], "ζ = 1/3*": [46, 49, 49, 64, 66, 66, 69, 69, 71, 77, 81, 81, 92, 92, 102, 102, 102, 106, 109, 109, 111, 111, 115, 119, 134, 134, 139, 139, 142, 142, 149, 149, 150, 150, 151, 158, 169, 184, 184, 199, 211, 218, 221, 221, 232, 232, 249, 249], "ζ = 1/2": [43, 43, 57, 58, 63, 65, 66, 67, 72, 82, 84, 88, 90, 91, 100, 101, 101, 102, 102, 108, 111, 115, 116, 124, 133, 134, 138, 140, 140, 144, 144, 146, 154, 156, 158, 160, 163, 175, 190, 197, 211, 216, 217, 225, 230, 240, 246, 248]}, "(0, 0, ζ)": {"ζ = 0": [0, 0, 0, 49, 49, 56, 63, 63, 86, 86, 88, 88, 92, 93, 99, 100, 100, 111, 111, 116, 116, 116, 121, 121, 127, 127, 136, 146, 146, 147, 149, 149, 151, 151, 166, 166, 168, 178, 178, 182, 200, 213, 225, 225, 237, 237, 237, 249], "ζ = 1/4*": [31, 31, 42, 58, 58, 65, 65, 75, 82, 82, 85, 85, 88, 94, 94, 99, 100, 112, 112, 113, 114, 114, 116, 118, 126, 126, 139, 139, 150, 150, 151, 162, 162, 162, 164, 164, 167, 176, 176, 183, 196, 214, 228, 228, 230, 236, 236, 238], "ζ = 1/2": [56, 56, 56, 56, 71, 71, 73, 73, 73, 73, 86, 86, 86, 86, 100, 100, 107, 107, 110, 110, 112, 112, 112, 112, 130, 130, 130, 130, 158, 158, 158, 158, 168, 168, 171, 171, 171, 171, 180, 180, 210, 210, 219, 219, 233, 233, 233, 233]}}, "density_of_states": {"bin_width_cm-1": 20, "percent_of_modes": [0, 1, 6, 11, 16, 14, 8, 14, 8, 5, 6, 8, 2]}, "mean_frequency_cm-1": 133, "mean_frequency_by_element_cm-1": {"Ca": 153, "Sb": 100}, "debye_temperature_of_the_mean_frequency_K": 255, "widest_gap_cm-1": 0, "zero_point_energy_meV_per_atom": 24.7, "vibrational_free_energy_meV_per_atom": {"50 K": 24, "100 K": 19, "200 K": -5, "298 K": -40, "600 K": -192, "1000 K": -452}, "vibrational_entropy_J_per_K_mol_atoms": {"50 K": 5.1, "100 K": 15.0, "200 K": 29.5, "298 K": 38.9, "600 K": 56.0, "1000 K": 68.6}, "isochoric_heat_capacity_J_per_K_mol_atoms": {"50 K": 9.9, "100 K": 18.3, "200 K": 22.9, "298 K": 24.0, "600 K": 24.7, "1000 K": 24.9}, "isochoric_specific_heat_at_298_K_J_per_g_K": 0.339, "mean_on_site_force_constant_N_per_m": {"Ca": 62, "Sb": 82}, "rms_displacement_along_one_axis_at_298_K_Å": {"Ca": 0.121, "Sb": 0.097}, "rms_displacement_along_one_axis_at_0_K_Å": {"Ca": 0.058, "Sb": 0.04}, "rms_displacement_by_axis_at_298_K_Å": {"Ca": {"c": 0.149, "perpendicular to c": 0.104}, "Sb": {"c": 0.117, "perpendicular to c": 0.086}}}, "structure": {"cell": {"a": 9.012, "c": 6.939}, "sites": [["Ca", "4d", "1/3", "2/3", 0], ["Ca", "6g", 0.2519, 0, 0.25], ["Sb", "6g", 0.6114, 0, 0.25]], "relaxed_in": "r²SCAN+rVV10", "starting_structure": "a measured one from the Crystallography Open Database"}, "ground_state": {"method": "r²SCAN+rVV10", "program": "dft", "energy_above_hull_meV_per_atom": 9, "magnetic_order": "ferromagnetic", "kind_of_order_is_decided_in_this_method": false}, "notes_on_the_results": {"notes": ["Those differ slightly, which adds to the error of any difference between the runs, and can by itself fail a check.", "The zone's boundary is listed only where a wave doubles the cell. The softest mode there has 89% of its kinetic energy on Sb and 11% on Ca, and moves the atoms mostly along c. Sb moves furthest.", "The spectrum has no gap wider than 6 cm⁻¹.", "It's calculated as a metal, without LO–TO splitting, so if the real crystal has a gap, the top of each band of modes may be too low.", "The forces are those of its calculated ferromagnetic order at 0 K.", "The remaining notes are on the crystal's structure and ground state.", "The crystal lies 9 meV per atom above another structure of this formula, one from the Materials Project in space group Pnma.", "The magnetic order is undecided, since a rougher run with opposed spins, which are slight within the atomic spheres, ended near or below parallel spins and wasn't followed up. DFT often gives a metal weak moments that the real one lacks, so this one's may not be real.", "The ground state's bands, in r²SCAN+rVV10, touch or overlap only slightly, and that functional can close a real gap."]}, "run_times": {"this_property": ["r²SCAN+rVV10 single point, 20 runs (spin-polarised): from 31 s (16 atoms, 288 k-points) to 8.7 min (32 atoms, 144 k-points) on 16 vCPUs (AMD EPYC), summing to 1.8 h.", "r²SCAN+rVV10 single point, 5 runs (32 atoms, 144 k-points, spin-polarised): 25 to 29 min each on 16 vCPUs (AMD EPYC), summing to 2.3 h.", "phonopy, phonon spectrum and thermal properties from given force constants (16 atoms): 1 s on 4 vCPUs (Intel Xeon).", "phonopy, phonon density of states from given force constants (16 atoms): 1 s on 4 vCPUs (Intel Xeon).", "phonopy, phonon dispersion from given force constants (16 atoms): 1 s on 4 vCPUs (Intel Xeon).", "Together these used 65 vCPU-hours."]}}